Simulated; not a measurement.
{"formula": "LiB13C2", "space_group": "Imma", "property": "surface energy and band edges", "of": {"face": "(0 1 1)", "termination": "Li, with 2 B at 0.93 Å beneath it as cut"}, "method": {"name": "r²SCAN on a slab, with HSE06 for the band edges that are marked so", "program": "dft", "known_error": "In our tests on ten faces, ionisation energies were on average 0.4 eV off in HSE06 and 0.8 in r²SCAN, and up to 1.1 and 1.7 too low (MgO), and seven faces' affinities 0.3 and 0.4 eV off on average, and up to 0.9 and 1.2; the surface energy is untested."}, "notes": ["The band edges given are the crystal's own.", "Broken B–B bonds may be left dangling, and a face that rebonds can have a far lower energy and other band edges.", "The surface stress is rough: in our test on one face of a metal, it went from 0.8 to 1.9 N/m with the mesh and the thickness.", "The cut isn't flat, but goes round some atoms.", "The slab is bare and stoichiometric. A learned potential (PET-OMat) chose its cut and starting positions, from which r²SCAN relaxed it, with its middle held. A reconstruction may have been missed.", "The remaining notes are on the crystal's structure and ground state.", "The gap in r²SCAN is typically 20 to 30% too narrow, by our tests."], "caution": "Some of these results are doubtful; see the notes after them.", "structure": {"cell": {"a": 5.664, "b": 10.81, "c": 8.028}, "sites": [["Li", "4e", 0, 0.25, 0.1962], ["B", "4e", 0, 0.25, 0.8641], ["B", "8h", 0, 0.0738, 0.6772], ["B", "8h", 0, 0.1667, 0.4878], ["B", "16j", 0.1604, 0.0689, 0.3408], ["B", "16j", 0.2469, 0.0717, 0.9485], ["C", "8h", 0, 0.1193, 0.8704]], "relaxed_in": "r²SCAN", "starting_structure": "a calculated one from the Materials Project", "slab": {"atoms": 96, "thickness_A": 19.3, "surface_cell": {"a": 5.66, "b": 7.3, "gamma": 67.2}}}, "values": {"surface_energy_J_per_m2": 3.29, "ionisation_energy_eV": 4.65, "electron_affinity_eV": 1.84, "ionisation_energy_hse06_eV": 4.98, "electron_affinity_hse06_eV": 1.59, "work_function_eV": 4.11, "gap_at_face_eV": 0.0, "tensile_surface_stress_averaged_over_directions_N_per_m": -0.6, "outer_atoms_move_out_from_slab_middle_A": {"Li": -0.26}}, "ground_state": {"method": "r²SCAN", "program": "dft", "energy_above_hull_meV_per_atom": 0, "magnetic_order": "none"}, "notes_on_the_results": {"notes": ["The face has states of its own at the Fermi level. Moments or a larger reconstruction could open a gap and lower the energy.", "HSE06 was run on a mesh that is coarse for a slab with no gap, so its band edges are less sure.", "The cut breaks 26.2 B–B (1.76 to 1.83 Å) and 26.2 Li–B (2.45 to 2.76 Å) bonds per nm², besides 5.2 Li–Li (2.96 Å) contacts, for the two new faces together.", "Another cut of this face gives 3.29 J/m²."]}, "run_times": {"this_property": ["The learned potential PET-OMat, first guess at the structure, which DFT may not use (32 atoms): 11 s on 4 vCPUs (AMD EPYC).", "The learned potential PET-OMat, screening and relaxations of candidate slabs, 3 runs (at most 128 atoms): from 2.4 min (1 face) to 17 min (12 faces) on 16 vCPUs (AMD EPYC), summing to 28 min.", "r²SCAN relaxation in a fixed cell, 10 runs (cell with vacuum): from 13 s (64 atoms, 9 k-points, 10 steps) to 53 s (96 atoms, 9 k-points, 15 steps) on 16 vCPUs (AMD EPYC), summing to 5.2 min.", "r²SCAN single point, 17 runs: from 6 s (64 atoms, 6 k-points, cell with vacuum) to 2.6 min (128 atoms, 64 k-points, cell with vacuum) on 16 vCPUs, summing to 9.3 min.", "r²SCAN single point (32 atoms, 45 k-points): 12 s on 4 vCPUs (AMD EPYC).", "r²SCAN single point with band energies, 2 runs (cell with vacuum): 35 s (96 atoms, 20 k-points, bands at 22 k-points) and 51 s (128 atoms, 9 k-points, bands at 20 k-points) on 16 vCPUs (AMD EPYC).", "r²SCAN single point with band energies, 2 runs (32 atoms, bands at 1 k-point): 8 s (36 k-points) and 9 s (45 k-points) on 4 vCPUs (AMD EPYC).", "HSE06 single point with band energies (32 atoms, 45 k-points, bands at 4 k-points): 18 s on 16 vCPUs (AMD EPYC).", "HSE06 single point, 4 runs (cell with vacuum): from 32 s (64 atoms, 6 k-points) to 83 s (64 atoms, 16 k-points) on 16 vCPUs (AMD EPYC), summing to 4.0 min.", "Together these used 13 vCPU-hours.", "These runs were for 4 cuts of its faces together."]}}